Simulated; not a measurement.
{"formula": "Tb2SnS5", "space_group": "Pbam", "property": "orbital make-up of the electronic states", "method": {"name": "r²SCAN, with Löwdin's projections of the states", "program": "our DFT code", "known_error": "In our tests on 61 crystals, our DFT code and VASP agreed within 0.05 eV on a centre and 1 point on a share nine times in ten, but another choice of orbitals often changes a share by 10 to 60% of itself, and typically moves a centre by 0.1 eV, or by 0.3 for an early metal's d and 0.7 for a metal's p."}, "notes": ["Our DFT code projects the states on free atoms' orbitals, made orthogonal by Löwdin's method, and our own script averages over energy, so counts and shares are approximate.", "A shell's centre is the mean energy of the middle 80% of its filled states, over all its element's atoms, and its marks are the means around their 10% and 90% points. Its count includes its share of the bonds, so a formally empty shell has one too.", "Energies are from the valence-band top, and states are counted down to −17 eV. A shell may have gaps between its marks, so its centre is a mean and needn't be a level. Weight in a distant band can pull a mark far out, and the centre too.", "The shares of the highest filled and the lowest empty state are means over any states that are degenerate with them. Those within 0.3 eV can differ, since a flatter band nearby can outweigh that state.", "The rest of the states lies in shells that aren't named, such as most elements' outer s, or in no orbital, as between the atoms. Most metals' empty p shells aren't projected on, so their neighbours' counts and shares take in part of that weight.", "The d shell of Tb is wide enough to take in part of the neighbours' states, so its weight in the filled states can be too high.", "These states are calculated without spin–orbit coupling, which would split Sn 5p.", "The remaining notes are on the crystal's structure and ground state.", "Tb is calculated as trivalent, with its 4f electrons held in the core, so their moment and levels are left out. Its PAW file is pslibrary's, regenerated with an added f projector that was set by agreement with VASP.", "The ground state's values with spin–orbit coupling are our DFT code's without it, plus the changes that VASP finds in r²SCAN, since our DFT code can't add it with our PAW files that hold 4f electrons in the core."], "caution": "The crystal's structure or ground state is in some doubt; see the notes after the results.", "values": {"filled_shells": {"Tb 5d": {"electrons_per_atom": 1.8, "centre_eV": null, "lower_mark_eV": null, "upper_mark_eV": -1.4}, "Sn 5s": {"electrons_per_atom": 1.2, "centre_eV": -8.21, "lower_mark_eV": -13.9, "upper_mark_eV": -4.7}, "Sn 5p": {"electrons_per_atom": 1.9, "centre_eV": null, "lower_mark_eV": null, "upper_mark_eV": -2.2}, "S 3p": {"electrons_per_atom": 4.7, "centre_eV": -2.63, "lower_mark_eV": -5.0, "upper_mark_eV": -0.8}}, "shares_within_0.3_eV_of_the_valence_band_top_percent": {"S 3p": 89, "Tb 5d": 7, "Sn 5p": 1, "the rest": 3}, "shares_within_0.3_eV_of_the_conduction_band_bottom_percent": {"Sn 5s": 35, "S 3p": 31, "Tb 5d": 22, "Sn 5p": 1, "the rest": 11}, "shares_of_the_highest_filled_state_percent": {"S 3p": 91, "Tb 5d": 6, "the rest": 2}, "shares_of_the_lowest_empty_state_percent": {"Sn 5s": 39, "S 3p": 27, "Tb 5d": 21, "the rest": 13}}, "structure": {"cell": {"a": 7.758, "b": 11.346, "c": 3.809}, "sites": [["Tb", "4g", 0.0277, 0.3268, 0], ["Sn", "2b", 0, 0, 0.5], ["S", "2d", 0, 0.5, 0.5], ["S", "4g", 0.1686, 0.0964, 0], ["S", "4h", 0.1765, 0.806, 0.5]], "relaxed_in": "r²SCAN", "starting_structure": "a measured one from the Crystallography Open Database"}, "ground_state": {"method": "r²SCAN", "program": "our DFT code", "energy_above_hull_meV_per_atom": 8, "magnetic_order_without_4f_moments": "none"}, "notes_on_the_results": {"notes": ["Part of Tb 5d lies far down, among the s bands, which pull its lower mark down to −12.2 eV, and can pull its centre too, which comes out at −3.91 eV, so neither is given as a value.", "Part of Sn 5p lies far down, among the s bands, which pull its lower mark down to −13.1 eV, and can pull its centre too, which comes out at −6.33 eV, so neither is given as a value.", "The remaining notes are on the crystal's structure and ground state.", "In r²SCAN, a gap as narrow as this crystal's is often half the real one, or less."]}, "run_times": {"this_property": ["Our DFT code, r²SCAN single point with density of states (16 atoms, 96 k-points, 525-point k-mesh for the density of states): 32 s on 16 vCPUs (AMD EPYC)."]}}